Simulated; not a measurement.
{"formula": "Hf2MnAu", "space_group": "P4/mmm", "property": "magnetic ground state among collinear orders", "method": {"name": "r²SCAN", "program": "dft", "known_error": "On metals of V to Ni other than oxides and halides in our tests, it told rightly whether a magnet has a net moment or is an antiferromagnet in 82 of 96, made strong magnets' net moments 14% too large on average, and gave moments to 13 of 22 that have no magnetic order. Its competing phases and elements may have used any of our builds. Put on one zero, their energies agreed within 0.13 meV per atom in nine of ten, but about one magnetic run in fifty ended in another state."}, "notes": ["The moments are spins alone, and a site's is that within a sphere whose radius is about 0.4 of its atom's shortest bond.", "The values with spin–orbit coupling rest on a further run, with no atom moved and the spins started along c. All the others leave it out.", "Plain r²SCAN's moments in the antiferromagnetic metals that we tested were about right where the measured ones are large, but 1 to 2 μB too high where those are about 2 μB or less. Plain r²SCAN also gives moments, small or large, to many metals that have no magnetic order."], "caution": "Some of these results are doubtful; see the notes after them.", "structure": {"cell": {"a": 3.222, "c": 7.133}, "sites": [["Hf", "2g", 0, 0, 0.2372], ["Mn", "1c", 0.5, 0.5, 0], ["Au", "1d", 0.5, 0.5, 0.5]], "relaxed_in": "r²SCAN", "starting_structure": "a calculated one from the Alexandria database"}, "values": {"magnetic_order": "antiferromagnetic", "kind_of_order_is_decided_in_this_method": true, "net_moment_μB_per_formula_unit": 0.0, "site_moments_μB": {"Hf": [0.39, -0.39], "Mn": [3.23, -3.23]}, "with_spin_orbit": {"sizes_of_spin_moments_μB": {"Hf": 0.39, "Mn": 3.2}}, "without_it_on_the_same_k_points": {"sizes_of_spin_moments_μB": {"Hf": 0.4, "Mn": 3.21}}, "list_of_orders": [{"order": "the ground state's order (spins opposed in none of the Mn–Mn pairs at 3.22 Å and all at 7.13 Å)", "energy_meV_per_magnetic_atom": -27}, {"order": "parallel spins", "energy_meV_per_magnetic_atom": 0}, {"order": "spins opposed in half of the Mn–Mn pairs at 3.22 Å and none at 7.13 Å", "energy_meV_per_magnetic_atom": 330}, {"order": "spins opposed in all of the Mn–Mn pairs at 3.22 Å and all at 7.13 Å", "energy_meV_per_magnetic_atom": 462}]}, "ground_state": {"method": "r²SCAN", "program": "dft", "energy_above_hull_meV_per_atom": 91}, "notes_on_the_results": {"notes": ["By their coarse meshes of k-points, the list's energies can be several meV off.", "Spins are parallel out to 6.44 Å, and opposed in all of the Mn–Mn pairs at 7.13 Å and in none at 7.20 Å. The spins form alternating (001) layers, 7.1 Å apart.", "This is the lowest state found from 20 collinear starts. The list's distances and energies, per Mn, are from rougher runs with fewer k-points, on one structure close to the final one. With the two compared states relaxed and with the full k-points, this state lies 29 meV per Mn below parallel spins. The list leaves out further states, from +470 up."]}}